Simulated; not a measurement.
{"formula": "Y5Ir4Si10", "space_group": "P4/mbm", "property": "relaxed structure and formation energy", "method": {"name": "r²SCAN", "program": "dft", "known_error": "On alloys and other crystals with few anions or none in our tests, it missed measured formation enthalpies by 0.05 eV per atom and volumes by 1.5% on average. Its competing phases and elements may have used one too. Put on one zero, their energies agreed within 0.13 meV per atom in nine of ten, but about one magnetic run in fifty ended in another state."}, "notes": ["A learned potential took the relaxation's first steps, and DFT finished it. No distortion of lower symmetry was looked for, except any that an order of spins or orbitals brings, so the crystal may be unstable against one.", "The values with spin–orbit coupling rest on a further run, with no atom moved. All the others leave it out.", "The hull is built from a list of measured and predicted phases of these elements, in the same method. Most of those were relaxed by a learned potential and then loosely by DFT, which in a few left the potential's cell as it was.", "In our tests the cohesive energies of 22 transition metals missed by 0.4 eV per atom on average, and a compound carries its elements' errors in proportion.", "The states at the Fermi level are averaged over about 0.1 eV.", "A label such as Y1 counts that element's sites, in the structure's order.", "The formation energy is relative to hcp Y (ferromagnetic in r²SCAN, unlike the real metal; the moments lower it by about 40 meV per atom), fcc Ir and diamond Si.", "Our list of phases has no other structure of this formula, so none was compared."], "structure": {"cell": {"a": 12.61, "c": 4.264}, "sites": [["Y", "2a", 0, 0, 0], ["Y", "4h", 0.1144, 0.6144, 0.5], ["Y", "4h", 0.3248, 0.8248, 0.5], ["Ir", "8i", 0.02, 0.2442, 0], ["Si", "4g", 0.4333, 0.9333, 0], ["Si", "8i", 0.1637, 0.7986, 0], ["Si", "8j", 0.0021, 0.1576, 0.5]], "relaxed_in": "r²SCAN", "before_relaxation": {"source": "a calculated one from the Materials Project", "space_group": "P4/mbm", "cell": {"a": 12.662, "c": 4.285}, "sites": [["Y", "2a", 0, 0, 0], ["Y", "4h", 0.1164, 0.6164, 0.5], ["Y", "4h", 0.3242, 0.8242, 0.5], ["Ir", "8i", 0.0205, 0.2454, 0], ["Si", "4g", 0.4339, 0.9339, 0], ["Si", "8i", 0.1635, 0.7996, 0], ["Si", "8j", 0.0033, 0.1573, 0.5]]}}, "values": {"formation_energy_eV_per_atom": -0.946, "energy_above_hull_meV_per_atom": 26, "cohesive_energy_eV_per_atom": 5.99, "band_gap_eV": 0.0, "states_at_fermi_level_per_eV_per_atom": 0.36, "unenhanced_sommerfeld_coefficient_mJ_per_K2_per_mol_of_atoms": 0.84, "density_g_per_cm3": 7.32, "volume_Å3_per_atom": 17.84, "magnetic_order": "none", "formation_energy_with_spin_orbit_eV_per_atom": -0.941, "band_gap_with_spin_orbit_eV": 0.0, "states_at_fermi_level_with_spin_orbit_per_eV_per_atom": 0.37, "dimensions_of_bonding": 3, "is_polar": false, "nearest_neighbours_Å": {"Ir–Si": 2.38, "Si–Si": 2.38, "Y–Si": 2.88}, "neighbours": {"Y1": "12 Si (8 at 2.91 and 4 at 3.27 Å) and 4 Ir at 3.09 Å", "Y2": "10 Si (4 at 3.18, 4 at 3.21 and 2 at 3.23 Å), 4 Ir at 3.26 Å and 3 Y (2 at 3.73 and 1 at 3.75 Å)", "Y3": "8 Si (2 at 2.88, 4 at 2.96 and 2 at 3.04 Å), 4 Ir at 3.07 Å and 3 Y (2 at 3.73 and 1 at 3.75 Å)", "Ir": "5 Si at 2.38 to 2.50 Å and 5 Y (2 at 3.07, 1 at 3.09 and 2 at 3.26 Å)", "Si1": "1 Si at 2.38 Å, 2 Ir at 2.46 Å and 6 Y (2 at 2.88 and 4 at 3.18 Å)", "Si2": "2 Ir at 2.38 and 2.50 Å, 1 Si at 2.41 Å and 5 Y (2 at 2.96, 2 at 3.21 and 1 at 3.27 Å) [2 more Si at 3.04 Å]", "Si3": "2 Ir at 2.41 Å (125° apart), 4 Si (2 at 2.81 and 2 at 3.04 Å) and 4 Y (2 at 2.91, 1 at 3.04 and 1 at 3.23 Å)"}, "lowest_mixture_of_other_formulas": [{"formula": "Y2IrSi3", "space_group": "P6_3/mmc", "share_of_atoms": 0.442, "formation_energy_eV_per_atom": -1.006, "structure_is_by_analogy": true}, {"formula": "Y2Ir3Si5", "space_group": "Ibam", "share_of_atoms": 0.316, "formation_energy_eV_per_atom": -1.048, "structure_is_from": "the Materials Project"}, {"formula": "Y5Ir4Si14", "space_group": "P2_1/c", "share_of_atoms": 0.242, "formation_energy_eV_per_atom": -0.811, "structure_is_by_analogy": true}], "energy_above_that_mixture_meV_per_atom": 26}, "measured": ["Measured: band gap 0 eV (a metal, no gap)."], "notes_on_the_results": {"notes": ["The relaxed crystal is itself among the listed phases, one from the Materials Project, and the Materials Project or the COD lists a sample in its space group.", "No lower state came from starting with parallel or opposed spins."]}, "run_times": {"relaxation_and_ground_state": ["The learned potential PET-MAD, first guess at the structure, which DFT may not use (38 atoms): 13 s on 4 vCPUs (AMD EPYC).", "r²SCAN single point (38 atoms, 16 k-points, spin-polarised): 52 s on 4 vCPUs (AMD EPYC).", "r²SCAN single point, 10 runs: from 13 s (38 atoms, 72 k-points, light settings) to 54 s (76 atoms, 36 k-points, spin-polarised, light settings) on 16 vCPUs (AMD EPYC), summing to 5.1 min.", "r²SCAN relaxation (38 atoms, 81 k-points, 5 steps): 27 s on 16 vCPUs (AMD EPYC).", "r²SCAN single point with band energies (38 atoms, 80 k-points, bands at 63 k-points): 44 s on 16 vCPUs (AMD EPYC).", "r²SCAN single point with density of states (38 atoms, 32 k-points, 256-point k-mesh for the density of states): 31 s on 16 vCPUs (AMD EPYC).", "r²SCAN+SOC single point with density of states (38 atoms, 32 k-points, 256-point k-mesh for the density of states): 99 s on 16 vCPUs (AMD EPYC).", "Together these used 2.3 vCPU-hours."]}}